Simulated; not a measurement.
{"formula": "Sc2HfZrP4", "space_group": "P2/m", "property": "relaxed structure and formation energy", "method": {"name": "r²SCAN", "program": "dft", "known_error": "On compounds other than oxides and halides in our tests, it missed measured formation enthalpies by 0.06 eV per atom and volumes by 1.6% on average. Its competing phases and elements may have used any of our builds. Put on one zero, their energies agreed within 0.13 meV per atom in nine of ten, but about one magnetic run in fifty ended in another state."}, "notes": ["A learned potential took the relaxation's first steps, and DFT finished it. No distortion of lower symmetry was looked for, except any that an order of spins or orbitals brings, so the crystal may be unstable against one.", "The values with spin–orbit coupling rest on a further run, with no atom moved. All the others leave it out.", "The hull is built from a list of measured and predicted phases of these elements, in the same method. Most of those were relaxed by a learned potential and then loosely by DFT, which in a few left the potential's cell as it was.", "In our tests the cohesive energies of 22 transition metals missed by 0.4 eV per atom on average, and a compound carries its elements' errors in proportion.", "The states at the Fermi level are averaged over about 0.1 eV.", "A label such as Sc1 counts that element's sites, in the structure's order.", "Our list of phases has no other structure of this formula, so none was compared."], "structure": {"cell": {"a": 6.457, "b": 3.727, "c": 6.485, "beta": 109.37}, "sites": [["Sc", "1a", 0, 0, 0], ["Sc", "1e", 0.5, 0.5, 0], ["Hf", "1f", 0, 0.5, 0.5], ["Zr", "1g", 0.5, 0, 0.5], ["P", "2m", 0.2474, 0, 0.7485], ["P", "2n", 0.2479, 0.5, 0.25]], "relaxed_in": "r²SCAN", "before_relaxation": {"source": "a calculated one from the Alexandria database", "space_group": "P2/m", "cell": {"a": 6.459, "b": 3.721, "c": 6.502, "beta": 109.34}, "sites": [["Sc", "1a", 0, 0, 0], ["Sc", "1e", 0.5, 0.5, 0], ["Hf", "1f", 0, 0.5, 0.5], ["Zr", "1g", 0.5, 0, 0.5], ["P", "2m", 0.2476, 0, 0.7494], ["P", "2n", 0.2473, 0.5, 0.2489]]}}, "values": {"formation_energy_eV_per_atom": -1.603, "energy_above_hull_meV_per_atom": 11, "cohesive_energy_eV_per_atom": 5.81, "band_gap_eV": 0.0, "states_at_fermi_level_per_eV_per_atom": 0.37, "unenhanced_sommerfeld_coefficient_mJ_per_K2_per_mol_of_atoms": 0.86, "density_g_per_cm3": 5.45, "volume_Å3_per_atom": 18.4, "magnetic_order": "none", "formation_energy_with_spin_orbit_eV_per_atom": -1.602, "band_gap_with_spin_orbit_eV": 0.0, "states_at_fermi_level_with_spin_orbit_per_eV_per_atom": 0.37, "dimensions_of_bonding": 3, "is_polar": false, "nearest_neighbours_Å": {"Hf–P": 2.63, "Sc–P": 2.63, "Zr–P": 2.65}, "neighbours": {"Sc1": "6 P at 2.63 Å, 6 Sc at 3.73 Å, 4 Hf at 3.74 Å and 2 Zr at 3.74 Å [ScP₆ octahedron]", "Sc2": "6 P at 2.65 Å, 6 Sc at 3.73 Å, 4 Zr at 3.74 Å and 2 Hf at 3.74 Å [ScP₆ octahedron]", "Hf": "6 P at 2.63 Å, 2 Hf at 3.73 Å, 4 Zr at 3.73 Å and 6 Sc at 3.74 Å [HfP₆ octahedron]", "Zr": "6 P at 2.65 Å, 2 Zr at 3.73 Å, 4 Hf at 3.73 Å and 6 Sc at 3.74 Å [ZrP₆ octahedron]", "P1": "2 Hf at 2.63 Å, 3 Sc (1 at 2.63 and 2 at 2.65 Å) and 1 Zr at 2.65 Å", "P2": "1 Hf at 2.63 Å, 3 Sc (2 at 2.63 and 1 at 2.65 Å) and 2 Zr at 2.65 Å"}, "lowest_mixture_of_other_formulas": [{"formula": "Sc2HfP3", "space_group": "C2/m", "share_of_atoms": 0.75, "formation_energy_eV_per_atom": -1.633, "structure_is_from": "Alexandria"}, {"formula": "ZrP", "space_group": "P6_3/mmc", "share_of_atoms": 0.25, "formation_energy_eV_per_atom": -1.557, "structure_is_from": "the Materials Project"}], "energy_above_that_mixture_meV_per_atom": 11}, "notes_on_the_results": {"notes": ["Through its 6 P, Sc1 shares edges with 6 Sc, 4 Hf and 2 Zr, and corners with 6 Zr. Through its 6 P, Sc2 shares edges with 6 Sc, 2 Hf and 4 Zr, and corners with 6 Hf. Through its 6 P, Hf shares edges with 6 Sc, 2 Hf and 4 Zr, and corners with 6 Sc. Through its 6 P, Zr shares edges with 6 Sc, 4 Hf and 2 Zr, and corners with 6 Sc.", "The formation energy is relative to hcp Sc (ferromagnetic in r²SCAN, unlike the real metal; the moments lower that metal by about 40 meV per Sc atom), hcp Hf, ω-Zr (lower in r²SCAN than its usual form) and black P (measured enthalpies usually start from red P or else from white P, which lies higher).", "No lower state came from starting with parallel or opposed spins."]}, "run_times": {"relaxation_and_ground_state": ["The learned potential PET-MAD, first guess at the structure, which DFT may not use (8 atoms): 11 s on 4 vCPUs (AMD EPYC).", "r²SCAN single point, 8 runs (8 atoms): from 10 s (54 k-points, spin-polarised) to 18 s (240 k-points, spin-polarised, light settings) on 4 vCPUs (AMD EPYC), summing to 1.8 min.", "r²SCAN single point, 5 runs: from 7 s (8 atoms, 616 k-points) to 17 s (16 atoms, 120 k-points, spin-polarised, light settings) on 16 vCPUs (AMD EPYC), summing to 66 s.", "r²SCAN relaxation (8 atoms, 250 k-points, 5 steps): 11 s on 16 vCPUs (AMD EPYC).", "r²SCAN single point with band energies (8 atoms, 288 k-points, bands at 414 k-points): 8 s on 16 vCPUs (AMD EPYC).", "r²SCAN single point with density of states (8 atoms, 128 k-points, 1,024-point k-mesh for the density of states): 11 s on 16 vCPUs (AMD EPYC).", "r²SCAN+SOC single point with density of states (8 atoms, 128 k-points, 1,024-point k-mesh for the density of states): 23 s on 16 vCPUs (AMD EPYC).", "Together these used 40 vCPU-minutes."]}}